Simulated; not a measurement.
{"formula": "RbTcO3", "space_group": "P-1", "property": "altermagnetism and spin splitting", "method": {"name": "r²SCAN", "program": "dft", "known_error": "Its classing of a given order agreed with a second analysis for all 137 antiferromagnets in our tests, so it is as sure as the calculated order and structure."}, "notes": ["The remaining notes are on the crystal's structure and ground state.", "r²SCAN can choose the wrong magnetic order, or give one to a crystal that really has none."], "caution": "The crystal's structure or ground state is in some doubt; see the notes after the results.", "values": {"is_altermagnet": false, "largest_spin_moment_within_a_sphere_μB": 0.35}, "structure": {"cell": {"a": 5.121, "b": 6.24, "c": 6.718, "alpha": 114.88, "beta": 98.5, "gamma": 91.96}, "sites": [["Rb", "2i", 0.2455, 0.321, 0.1751], ["Tc", "2i", 0.2284, 0.9717, 0.5547], ["O", "2i", 0.01, 0.778, 0.2889], ["O", "2i", 0.2555, 0.8816, 0.7706], ["O", "2i", 0.4636, 0.2142, 0.5689]], "relaxed_in": "r²SCAN", "starting_structure": "a calculated one from the Alexandria database"}, "ground_state": {"method": "r²SCAN", "program": "dft", "energy_above_hull_meV_per_atom": 8, "magnetic_order": "antiferromagnetic"}, "notes_on_the_results": {"notes": ["In the calculated order, spins are opposed in all of the Tc–Tc pairs at 2.43 Å and in all at 3.03 Å. The real crystal's pattern can be another.", "It isn't an altermagnet, since an inversion takes one spin's atoms to the other's, which makes the two spins' bands the same at every k-point. None of the orders that were searched is one.", "The remaining notes are on the crystal's structure and ground state.", "Learned potentials relaxed some other structures of this formula and put them higher, and DFT didn't calculate them, so one may still be lower.", "Without a U, the gap in r²SCAN of a compound with moments on an open d shell can be several times too narrow."]}}